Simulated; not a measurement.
{"formula": "TbPdSb", "space_group": "P6_3/mmc", "property": "Bader charges", "method": {"name": "r²SCAN, with Bader's analysis of the density", "program": "our DFT code", "known_error": "In our tests on ten compounds of lanthanides with 4f in the core, our DFT code's charge on the lanthanide was 0.03 to 0.08 e higher than VASP's, and no other element's differed by more."}, "notes": ["A Bader charge is not an oxidation state: in a salt it's usually smaller, and in an alloy it also counts how the atoms share the space.", "Our own script averages the atoms' charges, and gives any maximum of the density on a bond between two like atoms of a non-metal or metalloid to those atoms.", "Electrons between the atoms, as in an electride, count as an atom's unless the density has a maximum there.", "The values leave out spin–orbit coupling.", "The remaining notes are on the crystal's structure and ground state.", "A real form can lie above another if it is made at high pressure or temperature. DFT can also misrank two forms, as r²SCAN puts rutile above anatase, and hcp Co above bcc.", "Tb is calculated as trivalent, with its 4f electrons held in the core, so their moment and levels are left out. Its PAW file is pslibrary's, regenerated with an added f projector that was set by agreement with VASP.", "The ground state's values with spin–orbit coupling are our DFT code's without it, plus the changes that VASP finds in r²SCAN, since our DFT code can't add it with our PAW files that hold 4f electrons in the core."], "structure": {"cell": {"a": 4.539, "c": 7.691}, "sites": [["Tb", "2a", 0, 0, 0], ["Pd", "2c", "1/3", "2/3", 0.25], ["Sb", "2d", "1/3", "2/3", 0.75]], "relaxed_in": "r²SCAN", "starting_structure": "a calculated one from the Materials Project"}, "values": {"mean_charges_e": {"Tb": 1.67, "Pd": -0.9, "Sb": -0.77}, "mean_basin_volumes_Å3": {"Tb": 17.7, "Pd": 22.7, "Sb": 28.2}}, "ground_state": {"method": "r²SCAN", "program": "our DFT code", "energy_above_hull_meV_per_atom": 118, "magnetic_order_without_4f_moments": "none"}, "notes_on_the_results": {"notes": ["The remaining notes are on the crystal's structure and ground state.", "The crystal lies 118 meV per atom above another structure of this formula, one built by analogy with a form of TbPtSb, in space group F-43m."]}, "run_times": {"this_property": ["Our DFT code, r²SCAN single point with Bader charges (6 atoms, 847 k-points): 17 s on 4 vCPUs (AMD EPYC)."]}}